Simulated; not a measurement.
{"formula": "Sr4Al6O12Te", "space_group": "I-43m", "property": "Raman spectrum", "method": {"name": "harmonic modes at Γ, from force constants, Born charges and Raman tensors by perturbation theory in r²SCAN, with Placzek's formula for a powder's areas at 532 nm and 300 K, off resonance", "program": "The DFT code, with our own scripts for the modes, their symmetries and their areas", "known_error": "In our tests on 40 insulators, half of 110 measured Raman lines were met within 1.4%, and nine in ten within 7%; the line of largest area was the one that is measured strongest in 8 of 10 crystals (whose spectra we took from memory), and no efficiency was set against a measured one."}, "notes": ["Strongest means of largest area. Widths aren't calculated, and a narrow line may stand taller.", "Only a few kinds of bond are examined in naming a mode's motion, so it may also stretch others.", "Polar modes are given at their transverse frequencies, with only the Raman area that is scattered within about 15 cm⁻¹ of those. Their longitudinal and oblique waves scatter at other frequencies, and are left out of the lines, the total and the shares.", "The values leave out spin–orbit coupling.", "The remaining notes are on the crystal's structure and ground state.", "The gap in r²SCAN is typically 20 to 30% too narrow, by our tests.", "With spin–orbit coupling a gap in r²SCAN is usually too narrow, so it needn't be nearer the real one than the gap without."], "structure": {"cell": {"a": 9.393}, "sites": [["Sr", "8c", 0.2075, 0.2075, 0.2075], ["Al", "12d", 0.25, 0.5, 0], ["O", "24g", 0.1564, 0.1564, 0.4653], ["Te", "2a", 0, 0, 0]], "relaxed_in": "r²SCAN", "starting_structure": "a calculated one from the Materials Project"}, "values": {"lines_allowed_by_symmetry": 18, "strongest_line_cm-1": 73, "strongest_line_percent_of_area": 55, "strongest_line_efficiency_1e-9_per_cm_per_sr": 160, "total_efficiency_1e-9_per_cm_per_sr": 290, "lines": [{"frequency_cm-1": 70, "symmetry": "T2", "area_percent_of_strongest": 4, "kinetic_energy_and_motion": "Te 66%, Sr 22%"}, {"frequency_cm-1": 73, "symmetry": "A1", "area_percent_of_strongest": 100, "kinetic_energy_and_motion": "Sr 84%, O 16%"}, {"frequency_cm-1": 92, "symmetry": "T2", "area_percent_of_strongest": 5, "kinetic_energy_and_motion": "O 64%"}, {"frequency_cm-1": 107, "symmetry": "T2", "area_percent_of_strongest": 12, "kinetic_energy_and_motion": "Sr 85%"}, {"frequency_cm-1": 121, "symmetry": "E", "area_percent_of_strongest": 10, "kinetic_energy_and_motion": "Sr 99%"}, {"frequency_cm-1": 185, "symmetry": "T2", "area_percent_of_strongest": 8, "kinetic_energy_and_motion": "O 46%, Sr 36%, Al 19%"}, {"frequency_cm-1": 186, "symmetry": "A1", "area_percent_of_strongest": 4, "kinetic_energy_and_motion": "O 84%, Sr 16%"}, {"frequency_cm-1": 288, "symmetry": "T2", "area_percent_of_strongest": "<1", "kinetic_energy_and_motion": "O 98%"}, {"frequency_cm-1": 305, "symmetry": "E", "area_percent_of_strongest": "<1", "kinetic_energy_and_motion": "O 92%"}, {"frequency_cm-1": 385, "symmetry": "T2", "area_percent_of_strongest": 1, "kinetic_energy_and_motion": "O 56%, Al 44%"}, {"frequency_cm-1": 396, "symmetry": "T2", "area_percent_of_strongest": 6, "kinetic_energy_and_motion": "O 84%"}, {"frequency_cm-1": 400, "symmetry": "A1", "area_percent_of_strongest": 9, "kinetic_energy_and_motion": "O 99%"}, {"frequency_cm-1": 433, "symmetry": "E", "area_percent_of_strongest": 9, "kinetic_energy_and_motion": "O 96%"}, {"frequency_cm-1": 495, "symmetry": "E", "area_percent_of_strongest": "<1", "kinetic_energy_and_motion": "Al 79%, O 21%"}, {"frequency_cm-1": 621, "symmetry": "T2", "area_percent_of_strongest": 1, "kinetic_energy_and_motion": "Al 79%, O 20%; stretches Al–O"}, {"frequency_cm-1": 679, "symmetry": "T2", "area_percent_of_strongest": 11, "kinetic_energy_and_motion": "Al 78%, O 22%; stretches Al–O"}, {"frequency_cm-1": 877, "symmetry": "T2", "area_percent_of_strongest": "<1", "kinetic_energy_and_motion": "O 75%, Al 25%; stretches Al–O"}, {"frequency_cm-1": 928, "symmetry": "E", "area_percent_of_strongest": 1, "kinetic_energy_and_motion": "O 90%; stretches Al–O"}], "optical_modes_by_where_symmetry_allows_them": {"Raman": "3A1 + 5E", "Raman and infrared": "10T2", "neither Raman nor infrared": "2A2 + 7T1"}, "mean_electronic_permittivity": 2.92}, "ground_state": {"method": "r²SCAN", "program": "dft", "energy_above_hull_meV_per_atom": 0, "magnetic_order": "none"}, "notes_on_the_results": {"notes": ["In the vibration at 73 cm⁻¹, with the largest move of an atom taken as 0.1 Å, the first-order changes of length include −0.01 to +0.06 Å for Sr–O (2.51 to 2.91 Å long, and changing most at 2.91) and −0.10 Å for Sr–Te (3.38 Å long).", "A separate calculation of its harmonic spectrum, by frozen waves, found no imaginary mode at its own wavevectors."]}, "run_times": {"this_property": ["r²SCAN DFPT Γ-point phonons, permittivity and Born charges with their ground state (23 atoms, 3×3×3 k-mesh, further k-points of its own for the field's response): 51 s on 16 vCPUs (AMD EPYC).", "r²SCAN DFPT Raman tensors and χ⁽²⁾ with their ground state (23 atoms, 2×2×2 k-mesh, 3×3×3 k-mesh for the density and further k-points of its own for the field's response): 88 s on 16 vCPUs (AMD EPYC).", "Together these used 37 vCPU-minutes."]}}